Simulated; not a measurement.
{"formula": "BaI3", "space_group": "P-1", "property": "electric field gradients and quadrupole couplings", "method": {"name": "r²SCAN+rVV10", "program": "dft", "known_error": "In our tests on 74 crystals, 83 quadrupole couplings of various elements lay typically 10% from the measured ones, and within 25% four times in five, though small ones can be far off."}, "notes": ["The gradients are for atoms at rest. Vzz is the tensor's principal value of largest size. A coupling is the size of eQVzz/h, for the isotope's tabulated quadrupole moment Q (Stone, IAEA, INDC(NDS)-0833, 2021). A site's number counts its element's sites in the structure's order.", "Spin–orbit coupling is left out, which can move the gradients at and beside I. In our tests it moved some heavy elements' by next to nothing, and Bi's in Bi₂Se₃ by over half.", "The remaining notes are on the crystal's structure and ground state.", "The gap of a halide in r²SCAN+rVV10 is typically 25 to 35% too narrow, by our tests."], "caution": "Some of these results are doubtful; see the notes after them.", "values": {"sites": {"Ba": {"Vzz_1e21_V_per_m2": 2.78, "asymmetry": 0.41, "isotope": "137Ba", "quadrupole_coupling_size_MHz": 15.9, "highest_NQR_line_MHz": 8.15}, "I1": {"Vzz_1e21_V_per_m2": 23.7, "asymmetry": 0.47, "Vzz_axis": "towards a neighbouring I", "isotope": "127I", "quadrupole_coupling_size_MHz": 395, "highest_NQR_line_MHz": 114}, "I2": {"Vzz_1e21_V_per_m2": -9.57, "asymmetry": 0.88, "Vzz_axis": "at 87° to its shortest bond (to Ba)", "isotope": "127I", "quadrupole_coupling_size_MHz": 159, "highest_NQR_line_MHz": 43.0}, "I3": {"Vzz_1e21_V_per_m2": 104, "asymmetry": 0.03, "Vzz_axis": "towards a neighbouring I", "isotope": "127I", "quadrupole_coupling_size_MHz": 1722, "highest_NQR_line_MHz": 516}}}, "structure": {"cell": {"a": 6.553, "b": 7.24, "c": 9.242, "alpha": 111.32, "beta": 110.41, "gamma": 92.94}, "sites": [["Ba", "2i", 0.1102, 0.3779, 0.2365], ["I", "2i", 0.0516, 0.8912, 0.2215], ["I", "2i", 0.3398, 0.702, 0.6504], ["I", "2i", 0.3966, 0.6468, 0.086]], "relaxed_in": "r²SCAN+rVV10", "starting_structure": "a calculated one from the Alexandria database"}, "ground_state": {"method": "r²SCAN+rVV10", "program": "dft", "energy_above_hull_meV_per_atom": 73, "magnetic_order": "none"}, "notes_on_the_results": {"notes": ["By Löwdin's projections, I1's p orbital along the axis of Vzz holds 1.67 electrons, and the two across it 1.83 each on average; I2's p orbital along the axis of Vzz holds 1.87 electrons, and the two across it 1.78 each on average; I3's p orbital along the axis of Vzz holds 1.24 electrons, and the two across it 1.87 each on average. These counts move charge from anions to cations, so they compare only between sites with like neighbours, and to about 0.03 electron. In our tests such counts followed large changes of a gradient, but not always those of about 10%.", "Where the asymmetry is near 1, Vzz's sign and axis say little."]}, "run_times": {"this_property": ["r²SCAN+rVV10 single point with electric field gradients (8 atoms, 120 k-points): 16 s on 16 vCPUs (Intel Xeon).", "r²SCAN+rVV10 single point (8 atoms, 120 k-points): 22 s on 16 vCPUs (Intel Xeon).", "Together these used 10 vCPU-minutes."]}}